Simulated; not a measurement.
{"formula": "Fe2NbGa", "space_group": "Fm-3m", "property": "magnetocrystalline anisotropy and orbital moments", "method": {"name": "r²SCAN with spin–orbit coupling, in the projected form, by second variation, summed by tetrahedra", "program": "dft", "known_error": "On 20 ferromagnetic metals in our tests, given their measured structures and orders, it had the measured easy direction for 16 and the anisotropy constant within a factor of two for 10, but another order can reverse its sign. r²SCAN has no unique form for spins that can tilt. On 60 random magnets with small cells, in the DFT code but with smearing, older PAW data and coarser k-meshes, the spin–orbit part in its multicollinear form, which we trust less, differed from the projected form's by a median of 21%, and had the other sign for 6. In the projected form, second variation came within 10% of self-consistent runs for 56 of the 58 of those that had both."}, "notes": ["The anisotropy is for 0 K, and includes the dipolar energy. We haven't tested the orbital moments against measurements.", "The remaining notes are on the crystal's structure and ground state.", "r²SCAN puts the magnetic metals Cr, Fe and Co too low in energy beside many of their compounds, so one that has been made can seem unstable, most of all where that element is among its competing phases.", "r²SCAN can give a metal moments that are too large, or that the real one lacks, and can choose the wrong order."], "caution": "The crystal's structure or ground state is in some doubt; see the notes after the results.", "values": {"anisotropy_constant_MJ_per_m3": 0.34, "anisotropy_energy_meV_per_magnetic_atom": 0.058, "easy_axis": "c", "direction_is_clear_of_the_k_point_error": true, "orbital_moments_μB": {"spins along c": {"Fe": 0.055}, "spins along a": {"Fe": 0.047}}}, "structure": {"cell": {"a": 6.004}, "sites": [["Fe", "8c", 0.25, 0.25, 0.25], ["Nb", "4a", 0, 0, 0], ["Ga", "4b", 0.5, 0.5, 0.5]], "relaxed_in": "r²SCAN", "starting_structure": "a calculated one from the Open Quantum Materials Database"}, "ground_state": {"method": "r²SCAN", "program": "dft", "energy_above_hull_meV_per_atom": 91, "magnetic_order": "antiferromagnetic"}, "notes_on_the_results": {"notes": ["In the calculated order, spins are opposed in 1/3 of the Fe–Fe pairs at 3.00 Å and in 2/3 at 4.25 Å. The real crystal's pattern can be another.", "Spin–orbit coupling is added to the collinear state by second variation. In r²SCAN the spin moments within atomic spheres are Fe ±2.21 μB.", "The easy axis is c. Spins at right angles to it, along a, cost 0.058 meV per magnetic atom more, so K = 0.342 MJ/m³, to within about 0.043 from the k-points and how they are summed. The order has less symmetry than the crystal, and this is for the domain whose spins are reversed by the shortest step along [011] and kept by that along [110].", "In meV per magnetic atom, the energy along a less that along c is made of +0.103 from spin–orbit coupling in second variation with smearing, +0.009 from removing the smearing and −0.054 from the dipolar fields between the atoms (without a sample's shape). Half the change in each element's spin–orbit energy is Fe +0.020, Nb +0.069, Ga +0.018. That splits what two elements cause together equally between them, and would add up to the first part if second order were exact.", "Orbital moments are means over a site's atoms, projected on orthogonalised (Löwdin) atomic orbitals, in second variation, and positive where parallel to the atom's spin.", "The dipolar part is summed over the spin density of the run without spin–orbit coupling. It leaves out each atom's field on itself, taking an atom to be all the points that lie nearest to it. With touching spheres as the atoms, it would be −0.052 meV per magnetic atom, in place of −0.054.", "In its projected form, r²SCAN sees the spin density only along the direction that is being tested, so a tilt of the spins away from that direction has no exchange field.", "The finest k-mesh has 3,456 points. The directions' energies are summed on it by tetrahedra, which have no smearing but converge more slowly with the k-mesh. The density, the spin and orbital moments and the elements' shares have a Gaussian smearing of 0.1 eV. The PAW data and the cutoff, of 561 eV, are the defaults of the DFT code.", "The remaining notes are on the crystal's structure and ground state.", "In its magnetic order, a distortion strains the crystal by up to 0.9%, which is averaged out in the structure that is given."]}, "run_times": {"this_property": ["r²SCAN single point (8 atoms, 432 k-points, spin-polarised): 26 s on 4 vCPUs (Intel Xeon).", "NumPy and SciPy, dipolar sum over the spin density: 5 s on 4 vCPUs (Intel Xeon).", "r²SCAN single point with force-theorem magnetic anisotropy, continued from the converged state (8 atoms, 432 k-points, 3,456-point k-mesh for the non-self-consistent bands, spin-polarised): 4.0 min on 4 vCPUs (Intel Xeon).", "Together these used 18 vCPU-minutes."]}}